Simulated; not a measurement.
{"formula": "La2Cl5", "space_group": "P2_1/m", "property": "phonon spectrum", "method": {"name": "harmonic phonons by finite displacements in r²SCAN+rVV10", "program": "The DFT code for the forces and phonopy 4.13 for the interpolation, with our own scripts for the force constants and sums", "known_error": "In our tests of r²SCAN on magnetic insulators, mostly with a U, the highest optical frequency at Γ, without any longitudinal shift, was typically 1% from the measured one and at worst 35% (17 crystals), and the entropy, which lacks the spins' part, up to 22% too low (4)."}, "notes": ["The force constants are from frozen waves at 8 distinct wavevectors, on a superlattice that is at least 8 Å across.", "The LO–TO splitting is from Born charges and ε∞ found by perturbation theory with PBEsol, on the crystal as relaxed in PBEsol, so the longitudinal modes and the highest frequency are less sure than the rest.", "The optical frequencies at Γ are without the shift of the longitudinal modes.", "On a superlattice under 10 Å across the displacements may be off by 5% or more, since it has few of the long waves on which they rest.", "The sums over the modes are given whether or not the crystal survives to each temperature, and leave out anharmonicity, thermal expansion and the spins' part.", "An instability between the calculated wavevectors could be missed, as could a weak one to a uniform strain.", "The Debye temperature is that of a Debye spectrum with the same mean frequency, and can lie far from the usual one, which rests on the sound waves.", "The dispersion's lines are in the reciprocal axes of the conventional cell, and run from Γ up to the wave that doubles the primitive cell. A point with * is interpolated, which is least sure for the lowest branches, and can make a real mode imaginary. At ζ = 0 the longitudinal modes have their shift for that direction. On a superlattice under 10 Å across, a low mode with * can be off by half or more, as one was in our test of HfVGe.", "Wavevectors q are in the reciprocal axes of the conventional cell.", "The remaining notes are on the crystal's structure and ground state.", "r²SCAN+rVV10 can choose the wrong magnetic order, or give one to a crystal that really has none."], "caution": "The crystal's structure or ground state is in some doubt; see the notes after the results.", "structure": {"cell": {"a": 7.339, "b": 4.164, "c": 12.683, "beta": 92.62}, "sites": [["La", "2e", 0.0651, 0.25, 0.3369], ["La", "2e", 0.569, 0.25, 0.8393], ["Cl", "2e", 0.1486, 0.25, 0.5684], ["Cl", "2e", 0.3126, 0.25, 0.0128], ["Cl", "2e", 0.6795, 0.25, 0.2318], ["Cl", "2e", 0.6576, 0.25, 0.6191], ["Cl", "2e", 0.9572, 0.25, 0.8243]], "relaxed_in": "r²SCAN+rVV10", "starting_structure": "a calculated one, made by putting other elements into a structure from the Materials Project or the Crystallography Open Database and relaxing it with the learned potential PET-OMat"}, "values": {"has_imaginary_modes": false, "highest_frequency_cm-1": 261, "optical_frequencies_at_gamma_cm-1": [38, 50, 62, 72, 78, 80, 87, 91, 99, 100, 119, 140, 141, 157, 157, 161, 162, 163, 163, 172, 172, 174, 177, 180, 186, 187, 189, 196, 197, 201, 202, 207, 212, 219, 224, 235, 235, 240, 245], "highest_longitudinal_frequency_at_gamma_cm-1": 248, "frequencies_at_zone_boundary_cm-1": {"q = (0, 0, 1/2)": [23, 28, 28, 33, 46, 48, 72, 74, 80, 80, 96, 99, 111, 117, 140, 141, 157, 157, 160, 163, 164, 169, 169, 171, 179, 180, 183, 185, 189, 192, 194, 198, 201, 202, 214, 215, 226, 230, 237, 238, 248, 250], "q = (1/2, 0, 1/2)": [27, 36, 40, 49, 62, 69, 70, 71, 72, 85, 90, 93, 103, 121, 138, 139, 145, 157, 160, 161, 163, 166, 171, 172, 177, 183, 184, 186, 190, 191, 194, 195, 198, 201, 202, 212, 213, 235, 239, 244, 246, 261], "q = (1/2, 0, 0)": [42, 44, 46, 50, 58, 61, 65, 68, 71, 73, 92, 95, 113, 120, 137, 140, 150, 157, 157, 157, 166, 167, 169, 172, 177, 181, 182, 183, 191, 192, 192, 196, 199, 201, 202, 213, 224, 233, 238, 239, 251, 256], "q = (1/2, 1/2, 0)": [57, 57, 66, 66, 75, 75, 84, 84, 99, 99, 116, 116, 127, 127, 143, 143, 146, 146, 159, 159, 162, 162, 165, 165, 173, 173, 183, 183, 190, 190, 194, 194, 200, 200, 201, 201, 210, 210, 223, 223, 244, 244], "q = (1/2, 1/2, 1/2)": [57, 57, 66, 66, 74, 74, 86, 86, 100, 100, 113, 113, 127, 127, 142, 142, 146, 146, 159, 159, 163, 163, 167, 167, 175, 175, 185, 185, 187, 187, 192, 192, 200, 200, 202, 202, 212, 212, 222, 222, 244, 244], "q = (0, 1/2, 0)": [63, 63, 67, 67, 77, 77, 90, 90, 97, 97, 115, 115, 127, 127, 143, 143, 149, 149, 155, 155, 160, 160, 166, 166, 175, 175, 178, 178, 188, 188, 191, 191, 199, 199, 206, 206, 212, 212, 225, 225, 243, 243], "q = (0, 1/2, 1/2)": [64, 64, 66, 66, 80, 80, 86, 86, 98, 98, 115, 115, 126, 126, 145, 145, 150, 150, 156, 156, 160, 160, 161, 161, 177, 177, 180, 180, 183, 183, 197, 197, 199, 199, 206, 206, 209, 209, 226, 226, 243, 243]}, "dispersion_cm-1": {"(ζ, 0, 0)": {"ζ = 0": [0, 0, 0, 38, 50, 62, 73, 78, 80, 87, 91, 99, 100, 119, 140, 141, 157, 157, 161, 162, 163, 168, 172, 173, 174, 177, 180, 187, 189, 190, 196, 197, 201, 202, 211, 214, 219, 234, 235, 240, 242, 248], "ζ = 1/4*": [24, 24, 37, 49, 53, 60, 68, 72, 75, 79, 94, 97, 109, 119, 138, 141, 152, 157, 159, 162, 165, 167, 170, 171, 177, 179, 180, 185, 190, 191, 195, 197, 198, 201, 206, 213, 223, 231, 238, 239, 247, 253], "ζ = 1/2": [42, 44, 46, 50, 58, 61, 65, 68, 71, 73, 92, 95, 113, 120, 137, 140, 150, 157, 157, 157, 166, 167, 169, 172, 177, 181, 182, 183, 191, 192, 192, 196, 199, 201, 202, 213, 224, 233, 238, 239, 251, 256]}, "(0, ζ, 0)": {"ζ = 0": [0, 0, 0, 38, 50, 62, 72, 78, 80, 87, 91, 99, 100, 119, 140, 142, 157, 159, 161, 163, 163, 163, 172, 174, 177, 180, 186, 187, 189, 196, 197, 201, 202, 207, 212, 218, 219, 224, 235, 235, 240, 245], "ζ = 1/4*": [41, 48, 53, 64, 66, 78, 84, 86, 95, 95, 100, 108, 112, 113, 140, 144, 148, 149, 154, 160, 163, 164, 172, 173, 175, 178, 183, 184, 191, 192, 195, 197, 203, 206, 210, 210, 213, 217, 224, 226, 241, 244], "ζ = 1/2": [63, 63, 67, 67, 77, 77, 90, 90, 97, 97, 115, 115, 127, 127, 143, 143, 149, 149, 155, 155, 160, 160, 166, 166, 175, 175, 178, 178, 188, 188, 191, 191, 199, 199, 206, 206, 212, 212, 225, 225, 243, 243]}, "(0, 0, ζ)": {"ζ = 0": [0, 0, 0, 38, 50, 62, 72, 78, 80, 87, 93, 99, 101, 119, 140, 141, 157, 160, 161, 162, 163, 168, 172, 172, 174, 177, 180, 187, 189, 196, 196, 197, 201, 202, 211, 219, 221, 235, 235, 240, 244, 245], "ζ = 1/4*": [13, 15, 24, 35, 43, 66, 67, 77, 78, 84, 95, 99, 107, 118, 140, 141, 157, 159, 160, 163, 163, 168, 170, 171, 176, 181, 182, 184, 191, 193, 195, 198, 201, 201, 213, 217, 223, 232, 236, 239, 246, 248], "ζ = 1/2": [23, 28, 28, 33, 46, 48, 72, 74, 80, 80, 96, 99, 111, 117, 140, 141, 157, 157, 160, 163, 164, 169, 169, 171, 179, 180, 183, 185, 189, 192, 194, 198, 201, 202, 214, 215, 226, 230, 237, 238, 248, 250]}}, "density_of_states": {"bin_width_cm-1": 20, "percent_of_modes": [0, 2, 5, 9, 9, 7, 2, 12, 15, 17, 10, 6, 5, 0]}, "mean_frequency_cm-1": 152, "mean_frequency_by_element_cm-1": {"La": 111, "Cl": 168}, "debye_temperature_of_the_mean_frequency_K": 292, "widest_gap_cm-1": 9, "branch_groups": [{"branches": 14, "range_cm-1": [0, 128], "kinetic_energy_percent": {"La": 61, "Cl": 39}}, {"branches": 28, "range_cm-1": [137, 261], "kinetic_energy_percent": {"Cl": 88, "La": 12}}], "zero_point_energy_meV_per_atom": 28.3, "vibrational_free_energy_meV_per_atom": {"50 K": 28, "100 K": 23, "200 K": 2, "298 K": -29, "600 K": -171, "1000 K": -418}, "vibrational_entropy_J_per_K_mol_atoms": {"50 K": 4.1, "100 K": 12.7, "200 K": 26.5, "298 K": 35.7, "600 K": 52.7, "1000 K": 65.4}, "isochoric_heat_capacity_J_per_K_mol_atoms": {"50 K": 7.9, "100 K": 16.8, "200 K": 22.3, "298 K": 23.7, "600 K": 24.6, "1000 K": 24.8}, "isochoric_specific_heat_at_298_K_J_per_g_K": 0.365, "mean_on_site_force_constant_N_per_m": {"La": 128, "Cl": 64}, "rms_displacement_along_one_axis_at_298_K_Å": {"La": 0.101, "Cl": 0.119}, "rms_displacement_along_one_axis_at_0_K_Å": {"La": 0.038, "Cl": 0.058}, "rms_displacement_by_axis_at_298_K_Å": {"La": {"a": 0.108, "b": 0.089, "c": 0.105}, "Cl": {"a": 0.117, "b": 0.117, "c": 0.123}}}, "ground_state": {"method": "r²SCAN+rVV10", "program": "dft", "energy_above_hull_meV_per_atom": 9, "magnetic_order": "antiferromagnetic", "kind_of_order_is_decided_in_this_method": false}, "notes_on_the_results": {"notes": ["The zone's boundary is listed only where a wave doubles the cell. The softest mode there has 63% of its kinetic energy on La and 37% on Cl, and moves the atoms mostly along a.", "The forces are those of its calculated antiferromagnetic order at 0 K.", "The remaining notes are on the crystal's structure and ground state.", "The magnetic order is undecided, since the lowest states are too close to rank with confidence.", "The gap depends on the order: in r²SCAN+rVV10 and on the same k-points, another state, with a net moment of 1.0 μB per formula unit, has a gap that is 0.20 eV narrower.", "Where a spin is spread over several atoms, as here, the gap in r²SCAN+rVV10 was typically about half of HSE06's in our tests."]}, "run_times": {"this_property": ["r²SCAN+rVV10 single point, 120 runs (spin-polarised): from 50 s (28 atoms, 96 k-points) to 14 min (56 atoms, 48 k-points) on 16 vCPUs, summing to 7.2 h.", "PBEsol single point (28 atoms, 18 k-points, spin-polarised): 37 s on 4 vCPUs (Intel Xeon).", "PBEsol single point, 2 runs (28 atoms, spin-polarised): 21 s (56 k-points) and 24 s (96 k-points) on 16 vCPUs.", "PBEsol relaxation (28 atoms, 32 k-points, spin-polarised, 6 steps): 60 s on 16 vCPUs (Intel Xeon).", "PBEsol single point with band energies, 2 runs (28 atoms, 56 k-points, spin-polarised): 22 s (bands at 20 k-points) and 50 s (bands at 86 k-points) on 16 vCPUs (AMD EPYC).", "PBEsol DFPT permittivity and Born charges with their ground state (28 atoms, 56 k-points, 224-point k-mesh for the field's response in a reduced basis, spin-polarised): 16 min on 32 vCPUs (Intel Xeon).", "phonopy, phonon spectrum and thermal properties from given force constants (14 atoms): 3 s on 4 vCPUs (AMD EPYC).", "phonopy, phonon density of states from given force constants (14 atoms): 2 s on 4 vCPUs (AMD EPYC).", "phonopy, phonon dispersion from given force constants (14 atoms): 2 s on 4 vCPUs (AMD EPYC).", "Together these used 125 vCPU-hours."]}}